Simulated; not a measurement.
{"material": "amorphous SiO₂/largely crystalline HfO₂ with an oxide layer of 50% Li and 50% Sn, at 3.6×10¹⁴ cations/cm²", "family": "thinner and thicker dipole layers between amorphous silica and largely crystalline hafnia", "design": {"dopant": "Sn", "codopant": "Li", "share": 50, "cations": 4}, "added_cations_1e14_per_cm2": {"Li": 1.81, "Sn": 1.81}, "method": "Learned potentials made this structure. NEP89 quenched the two films, and PET-MAD relaxed them, and then, with every mass set to 25 u, melted the middle of the stack at 5000 K, held it at 3200 K for 4.5 ps, cooled it to 1400 K in 9 ps and then to 100 K, and relaxed it. r²SCAN at 500 eV (PAW, Γ point, dipole correction) then relaxed it for up to 12 steps, towards 0.12 eV/Å. Atoms tagged 0 stayed where the potentials put them, and those tagged 2 moved as one body. The undoped stacks' and crystalline oxides' values were calculated beforehand in the DFT code, with the same PAW files. A threshold shift is the vacuum step of a blank, which is the same stack with a layer of HfO₂, less this stack's. The blank's layer has as many cations as this one. What HSE06 adds to the blank is taken from a blank with eight. No cell was tested for whether bonds still join the silica to the hafnia.", "check_against_measurements": "At this dose the method failed its check. With La, Al and Y, mean shifts from the blank were 0.165 V off, where predicting no shift gives 0.166, though the three came out in the measured order. From the stack with no layer, which wasn't the check's zero, they were 0.05 V off. The measured values were interpolated or scaled from other doses, and the other elements and quantities are unchecked at this one. No measured shift was compared for Li. No measured shift was compared for Sn.", "limits": "There is no silicon channel, gate metal or fixed charge, and the layer was put at the interface by hand. The potentials have no explicit long-range electrostatics. PET-MAD's energies favour large dipoles more than r²SCAN's do, so it probably exaggerates differences between layers. The slab's free faces can set its gap. The melt's height is fixed by an assumed volume for each oxide, which the added thickness mostly repeats.", "note": "This is one small glass. Its step scatters from glass to glass by 0.6 to 1.2 V, depending on the layer, so only the mean of many is a prediction. A state's shares are as the DFT code divides it among the atoms, and another division would give other shares.", "zero_of_the_shifts": "The blank only adds HfO₂ to HfO₂, which should shift nothing, yet its vacuum step lies 0.21 ± 0.05 V from that of the stack with no layer, for an unknown cause. So the zero of these shifts is unsure by about that much, and those from the blank were mostly more negative than the measured ones.", "threshold_shift_of_all_cells_V": {"mean": -0.306, "standard_error": 0.077, "cells": 124, "mean_from_the_stack_with_no_layer": -0.094}, "r2SCAN": {"vacuum_step_hafnia_less_silica_eV": -1.732, "slab_gap_eV": 2.879, "highest_filled_state_shares": {"Si": 0.05, "O": 0.93, "Hf": 0.0, "Sn": 0.0, "Li": 0.02}, "lowest_empty_state_shares": {"Si": 0.04, "O": 0.58, "Hf": 0.05, "Sn": 0.32, "Li": 0.0}, "threshold_shift_V": -0.204, "largest_force_left_eV_per_angstrom": 0.113, "dopants": {"Li": {"effective_coordination_number": 3.22, "oxygen_bond_angstrom": 1.92, "share_of_its_oxygens_on_Si": 0.71, "share_of_its_oxygens_on_Hf": 0.57}, "Sn": {"effective_coordination_number": 4.26, "oxygen_bond_angstrom": 1.969, "share_of_its_oxygens_on_Si": 0.62, "share_of_its_oxygens_on_Hf": 0.25}}, "Si_O_Si_bridges": 42, "oxygens_on_one_Si": 12, "O_O_bonds": 0}, "structure_from_the_learned_potentials": {"cell_angstrom": [10.5, 10.5, 28.0], "elements": "Si O O O O Si Si O O O Si O Si O O Si Si O Si Si O O O O O O O Si O O Si O O O O O O O Si O Si Si O O Si O Si O O O O Si O O O O Si O O O Si O O Si O O Si O O Si Si Si O Hf Hf O O O O O O O O Hf O Hf O O O O O Hf O Hf O Hf O O O O O Hf Hf O O Hf Hf O O O O O Hf Hf O O O O Hf Hf O O O O Hf Hf O O O O Hf Hf O O Hf Hf O Hf Hf O O O Hf O Sn O O Sn O O Li O Li", "tags": "000001011011011100101010101100101100001101100101011011011110000110100100221222121111112221212121122121112212111222111122122112111222222112212211111111111", "positions_angstrom": [[2.89, 8.423, 6.063], [7.888, 6.806, 6.412], [8.286, 2.009, 7.39], [9.665, 8.575, 5.915], [4.387, 8.602, 5.488], [8.235, 0.573, 14.278], [6.776, 9.222, 8.945], [4.23, 3.352, 10.122], [10.211, 4.02, 12.929], [8.072, 8.752, 8.081], [1.932, 6.515, 10.868], [9.869, 3.844, 10.325], [1.938, 3.24, 7.13], [7.144, 10.469, 9.946], [3.565, 7.95, 14.242], [9.503, 5.423, 10.119], [1.843, 8.073, 8.604], [3.144, 2.26, 6.651], [3.189, 9.16, 15.219], [1.388, 6.0, 6.605], [6.393, 2.304, 10.869], [4.971, 0.527, 5.898], [4.195, 5.428, 13.953], [1.742, 9.541, 5.706], [8.404, 5.886, 11.218], [8.966, 5.626, 8.6], [0.369, 6.201, 10.625], [0.255, 3.3, 11.591], [0.643, 9.047, 8.063], [0.4, 2.81, 6.826], [0.177, 0.611, 10.331], [2.182, 4.626, 6.367], [4.615, 9.642, 11.905], [9.413, 10.032, 13.943], [7.006, 9.18, 5.653], [5.868, 2.868, 6.342], [1.496, 6.551, 8.137], [10.315, 5.756, 6.308], [3.925, 0.196, 12.985], [6.03, 8.194, 9.998], [8.16, 8.385, 6.487], [7.9, 10.339, 11.406], [8.834, 6.345, 14.581], [10.125, 0.452, 6.435], [8.85, 5.644, 6.976], [1.585, 0.012, 10.177], [0.329, 9.528, 6.525], [2.954, 5.525, 10.132], [4.987, 1.571, 8.402], [0.106, 1.68, 11.679], [4.185, 10.389, 14.612], [9.874, 1.693, 7.407], [2.186, 7.978, 10.175], [7.177, 9.054, 12.135], [2.157, 7.042, 5.628], [5.129, 7.157, 12.26], [5.747, 8.478, 11.573], [1.836, 3.567, 11.34], [9.436, 10.173, 10.956], [5.635, 9.435, 7.818], [4.702, 1.822, 6.809], [6.578, 3.609, 8.704], [3.113, 8.473, 7.68], [3.831, 6.776, 13.193], [7.192, 8.204, 16.704], [1.97, 3.516, 8.715], [2.754, 3.928, 10.054], [10.328, 1.296, 8.892], [8.047, 4.34, 6.512], [5.558, 2.647, 9.539], [7.188, 3.207, 7.234], [5.518, 9.542, 6.205], [3.536, 2.032, 20.684], [0.035, 0.562, 22.078], [0.793, 0.385, 13.927], [7.031, 2.031, 20.689], [5.28, 4.519, 22.454], [5.286, 6.96, 22.505], [5.229, 8.508, 18.918], [5.287, 9.768, 22.451], [8.579, 0.17, 17.837], [5.665, 0.265, 17.903], [5.371, 2.823, 14.825], [3.764, 9.815, 18.347], [1.509, 1.89, 14.879], [0.084, 4.65, 18.401], [0.032, 4.559, 20.497], [0.03, 7.283, 20.692], [0.04, 9.81, 20.493], [8.802, 8.425, 18.949], [1.788, 9.766, 22.448], [5.51, 1.322, 16.187], [3.533, 4.56, 20.499], [3.377, 4.715, 18.371], [0.033, 2.034, 20.691], [7.094, 4.217, 18.186], [1.842, 8.924, 18.772], [3.534, 7.28, 20.695], [8.781, 4.519, 22.453], [2.353, 10.461, 12.741], [7.038, 7.279, 20.686], [1.875, 2.215, 16.782], [8.672, 7.004, 16.431], [1.636, 5.842, 18.259], [1.788, 1.707, 22.501], [3.536, 0.561, 22.076], [4.889, 4.754, 15.658], [8.779, 6.963, 22.512], [4.379, 1.669, 12.632], [9.027, 1.758, 15.054], [3.448, 3.573, 16.625], [3.54, 9.805, 20.494], [7.034, 5.813, 22.081], [8.782, 3.149, 20.98], [6.849, 0.332, 15.079], [8.861, 5.626, 17.911], [4.144, 5.953, 17.075], [7.055, 2.484, 17.054], [7.032, 0.564, 22.08], [8.783, 8.399, 20.977], [3.446, 0.936, 17.092], [1.781, 4.515, 22.453], [8.787, 9.772, 22.445], [6.971, 4.235, 13.292], [9.11, 1.931, 17.078], [1.783, 8.396, 20.977], [10.275, 8.119, 16.807], [8.853, 3.199, 18.811], [0.459, 0.857, 17.46], [5.281, 1.712, 22.507], [5.282, 3.151, 20.979], [5.286, 8.397, 20.978], [1.777, 6.958, 22.507], [7.034, 9.809, 20.496], [0.029, 5.811, 22.083], [7.047, 9.327, 18.307], [1.816, 3.271, 18.794], [1.784, 3.149, 20.977], [3.53, 5.811, 22.084], [6.677, 5.157, 16.49], [8.781, 1.712, 22.506], [7.035, 4.557, 20.498], [10.411, 9.504, 18.221], [1.64, 9.584, 15.133], [8.633, 5.2, 13.06], [5.245, 3.748, 18.817], [7.672, 1.008, 12.689], [6.078, 2.595, 12.812], [2.415, 6.676, 12.388], [0.088, 3.424, 16.812], [2.704, 9.568, 11.043], [3.554, 8.709, 16.702], [2.168, 7.431, 17.427]]}, "structure_after_r2SCAN": {"cell_angstrom": [10.5, 10.5, 28.0], "elements": "Si O O O O Si Si O O O Si O Si O O Si Si O Si Si O O O O O O O Si O O Si O O O O O O O Si O Si Si O O Si O Si O O O O Si O O O O Si O O O Si O O Si O O Si O O Si Si Si O Hf Hf O O O O O O O O Hf O Hf O O O O O Hf O Hf O Hf O O O O O Hf Hf O O Hf Hf O O O O O Hf Hf O O O O Hf Hf O O O O Hf Hf O O O O Hf Hf O O Hf Hf O Hf Hf O O O Hf O Sn O O Sn O O Li O Li", "tags": "000001011011011100101010101100101100001101100101011011011110000110100100221222121111112221212121122121112212111222111122122112111222222112212211111111111", "positions_angstrom": [[2.89, 8.423, 6.063], [7.888, 6.806, 6.412], [8.286, 2.009, 7.39], [9.665, 8.575, 5.915], [4.387, 8.602, 5.488], [8.437, 0.17, 14.141], [6.776, 9.222, 8.945], [4.264, 3.287, 10.164], [10.218, 3.771, 12.891], [8.072, 8.752, 8.081], [1.985, 6.436, 10.83], [9.92, 3.764, 10.28], [1.938, 3.24, 7.13], [7.194, 10.394, 9.989], [3.861, 7.683, 14.095], [9.548, 5.348, 10.095], [1.843, 8.073, 8.604], [3.144, 2.26, 6.651], [3.37, 8.839, 15.067], [1.388, 6.0, 6.605], [6.498, 2.251, 10.81], [4.971, 0.527, 5.898], [4.354, 5.125, 13.822], [1.742, 9.541, 5.706], [8.448, 5.772, 11.213], [8.966, 5.626, 8.6], [0.417, 6.111, 10.624], [0.305, 3.156, 11.524], [0.643, 9.047, 8.063], [0.4, 2.81, 6.826], [0.279, 0.499, 10.229], [2.182, 4.626, 6.367], [4.813, 9.409, 11.862], [9.578, 9.646, 13.669], [7.006, 9.18, 5.653], [5.868, 2.868, 6.342], [1.496, 6.551, 8.137], [10.315, 5.756, 6.308], [4.086, -0.043, 12.903], [6.092, 8.079, 9.898], [8.16, 8.385, 6.487], [8.069, 10.093, 11.345], [9.08, 6.073, 14.533], [10.125, 0.452, 6.435], [8.85, 5.644, 6.976], [1.715, -0.023, 10.006], [0.329, 9.528, 6.525], [3.006, 5.473, 10.055], [4.987, 1.571, 8.402], [0.208, 1.528, 11.585], [4.338, 10.125, 14.525], [9.874, 1.693, 7.407], [2.199, 7.924, 10.175], [7.372, 8.762, 12.018], [2.157, 7.042, 5.628], [5.29, 6.869, 12.101], [5.904, 8.232, 11.495], [1.876, 3.503, 11.32], [9.583, 9.979, 10.813], [5.635, 9.435, 7.818], [4.702, 1.822, 6.809], [6.578, 3.609, 8.704], [3.113, 8.473, 7.68], [4.009, 6.484, 13.058], [7.47, 7.782, 16.539], [1.97, 3.516, 8.715], [2.796, 3.878, 10.042], [10.328, 1.296, 8.892], [8.047, 4.34, 6.512], [5.59, 2.625, 9.538], [7.188, 3.207, 7.234], [5.518, 9.542, 6.205], [3.834, 1.476, 20.515], [0.333, 0.006, 21.908], [0.953, 0.071, 13.776], [7.329, 1.476, 20.519], [5.579, 3.964, 22.284], [5.584, 6.405, 22.335], [5.522, 8.004, 18.743], [5.585, 9.213, 22.281], [8.895, -0.315, 17.749], [5.95, -0.221, 17.752], [5.65, 2.424, 14.738], [4.054, 9.316, 18.204], [1.768, 1.514, 14.733], [0.37, 4.152, 18.255], [0.33, 4.004, 20.328], [0.328, 6.727, 20.522], [0.339, 9.255, 20.323], [9.091, 7.876, 18.752], [2.086, 9.21, 22.279], [5.754, 0.902, 16.099], [3.831, 4.005, 20.329], [3.671, 4.227, 18.205], [0.332, 1.479, 20.521], [7.379, 3.711, 18.023], [2.136, 8.398, 18.642], [3.832, 6.725, 20.525], [9.08, 3.964, 22.283], [2.524, 10.223, 12.587], [7.336, 6.723, 20.516], [2.164, 1.762, 16.637], [8.976, 6.599, 16.409], [1.917, 5.334, 18.098], [2.086, 1.152, 22.331], [3.834, 0.006, 21.906], [5.147, 4.383, 15.476], [9.078, 6.408, 22.342], [4.537, 1.427, 12.545], [9.34, 1.267, 14.93], [3.742, 3.13, 16.442], [3.838, 9.25, 20.324], [7.332, 5.257, 21.912], [9.08, 2.594, 20.81], [7.083, -0.096, 14.975], [9.144, 5.115, 17.792], [4.414, 5.514, 16.942], [7.364, 1.993, 16.904], [7.331, 0.008, 21.91], [9.081, 7.844, 20.807], [3.722, 0.5, 17.032], [2.079, 3.96, 22.283], [9.086, 9.216, 22.275], [7.033, 4.043, 13.279], [9.418, 1.432, 16.962], [2.081, 7.841, 20.807], [10.644, 7.648, 16.671], [9.154, 2.677, 18.661], [0.769, 0.359, 17.293], [5.58, 1.157, 22.338], [5.581, 2.596, 20.81], [5.585, 7.842, 20.808], [2.076, 6.402, 22.337], [7.332, 9.253, 20.326], [0.327, 5.256, 21.913], [7.337, 8.86, 18.155], [2.117, 2.766, 18.631], [2.082, 2.594, 20.808], [3.829, 5.255, 21.915], [6.924, 4.686, 16.374], [9.08, 1.156, 22.337], [7.333, 4.001, 20.328], [10.726, 9.02, 18.087], [1.816, 9.227, 14.929], [8.696, 5.005, 13.005], [5.53, 3.216, 18.643], [7.823, 0.746, 12.614], [6.252, 2.336, 12.751], [2.54, 6.476, 12.339], [0.373, 2.93, 16.676], [2.902, 9.554, 10.835], [3.718, 8.315, 16.53], [2.388, 6.94, 17.217]]}, "run_times": ["melt and quench of 2 cells with the learned potential PET-MAD, 64 runs (153 atoms): 2,410 to 6,810 s each on 4 vCPUs (AMD EPYC, Intel Xeon).", "r²SCAN relaxation, 128 runs (153 atoms): 100 to 807 s each on 16 vCPUs (AMD EPYC, Intel Xeon).", "HSE06 single point, 4 runs (153 atoms): 536 to 932 s each on 16 vCPUs (AMD EPYC, Intel Xeon)."]}